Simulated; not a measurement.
{"formula": "Ba2Mg15Ag2", "space_group": "R-3m", "property": "relaxed structure and formation energy", "method": {"name": "r²SCAN", "program": "dft", "known_error": "On alloys and other crystals with few anions or none in our tests, it missed measured formation enthalpies by 0.05 eV per atom and volumes by 1.5% on average. Its competing phases and elements may have used any of our builds. Put on one zero, their energies agreed within 0.13 meV per atom in nine of ten, but about one magnetic run in fifty ended in another state."}, "notes": ["A learned potential took the relaxation's first steps, and DFT finished it. No distortion of lower symmetry was looked for, except any that an order of spins or orbitals brings, so the crystal may be unstable against one.", "The hull is built from a list of measured and predicted phases of these elements, in the same method. Most of those were relaxed by a learned potential and then loosely by DFT, which in a few left the potential's cell as it was.", "In our tests the cohesive energies of 22 transition metals missed by 0.4 eV per atom on average, and a compound carries its elements' errors in proportion.", "The states at the Fermi level are averaged over about 0.1 eV.", "A label such as Mg1 counts that element's sites, in the structure's order.", "The formation energy is relative to bcc Ba, hcp Mg and fcc Ag.", "Our list of phases has no other structure of this formula, so none was compared."], "structure": {"cell": {"a": 10.488, "c": 15.335}, "sites": [["Ba", "6c", 0, 0, 0.3372], ["Mg", "9d", 0.5, 0, 0.5], ["Mg", "18f", 0.2857, 0, 0], ["Mg", "18h", 0.1632, 0.8368, 0.1793], ["Ag", "6c", 0, 0, 0.0966]], "relaxed_in": "r²SCAN", "before_relaxation": {"source": "a calculated one from the Alexandria database", "space_group": "R-3m", "cell": {"a": 10.494, "c": 15.443}, "sites": [["Ba", "6c", 0, 0, 0.3372], ["Mg", "9d", 0.5, 0, 0.5], ["Mg", "18f", 0.2865, 0, 0], ["Mg", "18h", 0.1631, 0.8369, 0.1799], ["Ag", "6c", 0, 0, 0.0977]]}}, "values": {"formation_energy_eV_per_atom": -0.052, "energy_above_hull_meV_per_atom": 63, "cohesive_energy_eV_per_atom": 1.92, "band_gap_eV": 0.0, "states_at_fermi_level_per_eV_per_atom": 0.5, "unenhanced_sommerfeld_coefficient_mJ_per_K2_per_mol_of_atoms": 1.18, "density_g_per_cm3": 2.92, "volume_Å3_per_atom": 25.63, "magnetic_order": "none", "dimensions_of_bonding": 3, "is_polar": false, "nearest_neighbours_Å": {"Ag–Ag": 2.96, "Mg–Mg": 2.99, "Ba–Ag": 3.69}, "neighbours": {"Ba": "1 Ag at 3.69 Å and 18 Mg at 3.77 to 4.10 Å", "Mg1": "8 Mg (4 at 2.99 and 4 at 3.00 Å), 2 Ag at 3.21 Å and 2 Ba at 4.00 Å [icosahedron]", "Mg2": "8 Mg at 2.99 to 3.26 Å, 2 Ag at 3.34 Å and 2 Ba at 3.77 Å [distorted icosahedron]", "Mg3": "8 Mg at 3.00 to 3.26 Å, 1 Ag at 3.23 Å and 3 Ba (1 at 3.83, 1 at 3.85 and 1 at 4.10 Å) [distorted icosahedron]", "Ag": "1 Ag at 2.96 Å, 12 Mg (3 at 3.21, 3 at 3.23 and 6 at 3.34 Å) and 1 Ba at 3.69 Å"}, "lowest_mixture_of_other_formulas": [{"formula": "BaMg9Ag2", "space_group": "I4_1/amd", "share_of_atoms": 0.632, "formation_energy_eV_per_atom": -0.14, "structure_is_from": "Alexandria"}, {"formula": "Ba2Mg17", "space_group": "R-3m", "share_of_atoms": 0.232, "formation_energy_eV_per_atom": -0.068, "structure_is_from": "the Materials Project"}, {"formula": "Ba6Mg23", "space_group": "Fm-3m", "share_of_atoms": 0.136, "formation_energy_eV_per_atom": -0.084, "structure_is_from": "the Materials Project"}], "energy_above_that_mixture_meV_per_atom": 63}, "notes_on_the_results": {"notes": ["No moments survive from a start with parallel spins."]}, "run_times": {"relaxation_and_ground_state": ["The learned potential PET-MAD, first guess at the structure, which DFT may not use (19 atoms): 15 s on 4 vCPUs (AMD EPYC).", "r²SCAN single point, 2 runs (19 atoms): 14 s (80 k-points, light settings) and 43 s (3×3×3 k-mesh, spin-polarised) on 4 vCPUs (Intel Xeon).", "r²SCAN single point, 2 runs (19 atoms): 13 s (200 k-points) and 14 s (80 k-points, spin-polarised, light settings) on 16 vCPUs (Intel Xeon).", "r²SCAN relaxation (19 atoms, 108 k-points, 4 steps): 21 s on 16 vCPUs (Intel Xeon).", "r²SCAN single point with band energies (19 atoms, 108 k-points, bands at 69 k-points): 23 s on 16 vCPUs (Intel Xeon).", "Together these used 24 vCPU-minutes."]}}